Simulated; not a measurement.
{"formula": "ScWRu2", "space_group": "P4/mmm", "property": "optical response and colour of a metal", "method": {"name": "r²SCAN", "program": "dft", "known_error": "In our tests on 21 metals, its reflectance near 633 nm missed the measured one by 4 percentage points in the median, but by 19 to 28 in copper, TiN and AuAl₂, and in an earlier test by 38 in VN."}, "notes": ["The spectrum is that of independent particles, without local fields or spin–orbit coupling. The free electrons' damping isn't calculated, but taken as 0.1 eV. The transitions between bands are smeared by 0.1 eV, and their lifetimes, which would smooth peaks and dips, are left out.", "A reflectance is a flat surface's at normal incidence, and the colour is that of its mirror reflection in daylight. They and ε are means over polarisations. The film is free-standing and has that mean ε, and the sunlight is AM1.5G. The sphere is far smaller than the wavelength, and a value for a range is a mean over photon energy. The dip is the lowest clear local minimum from 390 to 750 nm, and its place is only rough.", "The lowest plasmon is taken as the first energy at which ε₁ rises through zero with an ε₂ under 2, or under 5 if that zero is sharp. The strongest peak of energy loss can lie far higher. Over 8 eV ε₁ often grazes zero, so the plasmon can be many eV wide, and another zero could have counted. Its energy hasn't been tested against measurement."], "structure": {"cell": {"a": 3.097, "c": 6.43}, "sites": [["Sc", "1a", 0, 0, 0], ["W", "1b", 0, 0, 0.5], ["Ru", "2h", 0.5, 0.5, 0.2589]], "relaxed_in": "r²SCAN", "starting_structure": "a calculated one from the Alexandria database"}, "values": {"unscreened_plasma_energy_of_free_electrons_eV": 4.17, "least_unscreened_plasma_energy_over_polarisations_eV": 2.75, "polarisation_of_plasmon_and_onset": "across c", "lowest_plasmon_eV": 10.51, "interband_onset_eV": null, "reflectance_percent": {"450 nm": 53, "550 nm": 59, "633 nm": 60, "650 nm": 60}, "permittivity_at_633_nm": {"ε1": 12, "ε2": 38}, "dip_in_reflectance": {"wavelength_nm": 420, "reflectance_percent": 52}, "interband_ε2": {"0.5 eV": 48, "0.75 eV": 29, "1 eV": 34, "1.25 eV": 25, "1.5 eV": 23, "2 eV": 36, "3 eV": 23, "5 eV": 15}, "colour_CIELAB": {"L*": 81, "a*": -1, "b*": 5, "C*": 5}, "sunlight_absorbed_by_an_opaque_piece_percent": 42, "daylight_through_a_10_nm_film_percent": 13, "width_of_hyperbolic_range_eV": 0.0, "absorption_of_a_small_sphere_in_water_um2_per_um3": {"400 to 700 nm": 8.6, "700 to 1350 nm": 3.6}, "mean_interband_ε2_from_800_to_2500_nm": 30}, "ground_state": {"method": "r²SCAN", "program": "dft", "energy_above_hull_meV_per_atom": 96, "magnetic_order": "none"}, "notes_on_the_results": {"notes": ["The free electrons' plasma energy is 4.17 eV (4.7 across c and 2.7 along c). The plasmon is given for light polarised across c, where the crystal conducts best. That polarisation's ε₁ first rises through zero at 0.82 eV, but with an ε₂ of 39 that is too damped to count as a plasmon. The lowest zero that is sharp, or has little loss, is the plasmon at 10.51 eV.", "Up to 8 eV, the mean ε₂ of the transitions between bands has a local peak of 38 at 2.0 eV. For light polarised across c, the ε₂ of the transitions between bands is already over 1 at 0.3 eV, the lowest energy that is looked at, so no onset is given. A clear window, in which it stays under 1 just above the plasmon, is looked for only where the plasmon lies under 5 eV.", "At 633 nm, depending on the polarisation, it reflects 59% across c and 63% along c, a contrast of 4 points.", "The absorption of a small sphere of it in water has no strong, clear peak between 0.5 and 5 eV, but rises to 36 μm² per μm³ by 5 eV. The sphere's plasmon needs ε₁ near −3.5 and a small ε₂.", "From 3.28 eV to 3.51 eV, ε₁ is negative for one polarisation and positive for another, and that is the widest of several such stretches. But to count as hyperbolic it has to be larger in size than ε₂ in both, and no such range is 0.05 eV wide. Within that stretch it comes nearest at 3.41 eV, where ε is 2.7 + 28i across c and −2.5 + 27i along c."]}, "run_times": {"this_property": ["r²SCAN single point with independent-particle optics (4 atoms, 968 k-points, 484-point k-mesh for the optics, 70 bands, k·p interpolation between the k-points): 54 s on 4 vCPUs (Intel Xeon)."]}}